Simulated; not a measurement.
{"formula": "SrMg2N2", "space_group": "P-3m1", "property": "point defect", "of": {"defect": "Fe on Mg's site"}, "method": {"name": "HSE06 supercell at one k-point, with the atoms held where r²SCAN left them after a search in PBEsol, and corrected for its size", "program": "VASP 6.6.1, with our DFT code for the band gap and the permittivities, and pydefect 0.10.1 for the correction", "known_error": "Twelve levels of V to Ni in five semiconductors, none an oxide or halide, lay 0.2 eV too near the valence band on average and up to 0.75."}, "notes": ["Charges from +4 to −4 were calculated, in a supercell of 60 atoms whose images lie 9.6 Å apart. There, at one mean-value k-point, away from Γ, VASP relaxed 45 defect structures with PBEsol, and then, with r²SCAN, the best at each charge that the defect held. A relaxation stops, often at its first step in the second functional, once it is predicted to gain under 4 meV more in the first or 8 meV in the second, and that gain is counted. One that runs out of steps may have up to 50 meV left. The size correction (after Kumagai and Oba) uses a static permittivity of 14.4 to 19.1 by axis.", "VASP then ran HSE06 on six of the defect's structures and on the perfect cell, with the atoms held. Those are the states that were stable in r²SCAN or might become so, and the hybrid hasn't tested any other charge. The valence-band top is the perfect cell's highest level, moved by r²SCAN's step from its k-point to the true top, and the gap of 2.9 eV is HSE06's by our DFT code.", "Where Fe has a partly filled d or f shell, its levels are less sure, since its structures and spins are r²SCAN's, and a hybrid too can misplace such a shell.", "An electron that might trap itself beside it wasn't sought. Only the nearest neighbours are listed, so longer bonds may be left out.", "The remaining notes are on the crystal's structure and ground state.", "The gap in r²SCAN is typically 20 to 30% too narrow, by our tests."], "caution": "Some of these results are doubtful; see the notes after them.", "structure": {"cell": {"a": 3.612, "c": 6.346}, "sites": [["Sr", "1a", 0, 0, 0], ["Mg", "2d", "1/3", "2/3", 0.3694], ["N", "2d", "1/3", "2/3", 0.7195]], "relaxed_in": "r²SCAN", "starting_structure": "a calculated one from the Materials Project"}, "values": {"host_band_gap_eV": 2.91, "stable_charges": [1, 0], "transition_levels": [{"charges": "+1/0", "above_valence_band_eV": 1.69, "below_conduction_band_eV": 1.22}]}, "ground_state": {"method": "r²SCAN", "program": "our DFT code", "energy_above_hull_meV_per_atom": 0, "magnetic_order": "none"}, "notes_on_the_results": {"notes": ["As the Fermi level rises through the gap, the defect's charge goes from +1 to 0. (+1/0) lies 1.69 eV above the valence-band top and 1.22 eV below the conduction-band bottom. No negative state was found to be stable in the gap (though the crossing (0/−1) lies only 0.09 eV inside the conduction band).", "Counting from the valence-band top, the study from r²SCAN's energies, in the same gap, has (+4/+3) at 0.11 eV; (+3/+2) at 0.18 eV; (+2/+1) at 0.39 eV; (+1/0) at 1.91 eV.", "At a charge of 0, with four unpaired electrons and 92% of the atoms' spin on one Fe, it has 3 N at 2.01 Å, where Mg had 4 N at 2.16 to 2.22 Å (of which 1 N is now 2.83 Å away), and lies 0.3 Å off the site. At a charge of +1, with five unpaired electrons and 86% of the atoms' spin on one Fe, it has 4 N at 2.05 Å, where Mg had 4 N at 2.16 to 2.22 Å.", "HSE06 often makes so wide a gap too narrow, by a few tenths of an eV or, in the widest, by over 2 eV, so levels may lie further from one edge or both than is given, and one just inside the true gap may be missed."]}, "run_times": {"this_property": ["Our DFT code, r²SCAN single point (5 atoms, 196 k-points): 7 s on 4 vCPUs (Intel Xeon).", "Our DFT code, HSE06 single point with band energies (5 atoms, 196 k-points, bands at 3 k-points): 18 s on 16 vCPUs (AMD EPYC).", "Our DFT code, r²SCAN single point with band energies (5 atoms, 288 k-points, bands at 4 k-points): 7 s on 4 vCPUs (Intel Xeon).", "Our DFT code, r²SCAN DFPT Γ-point phonons, permittivity and Born charges with their ground state (5 atoms, 243 k-points, further k-points of its own for the field's response): 26 s on 4 vCPUs (AMD EPYC).", "pydefect, finite-size charge corrections, 55 runs: 2 to 4 s each on 4 vCPUs (AMD EPYC), summing to 2.5 min.", "Its runs, timed or not, include those on the perfect crystal, and the semilocal search for the defect's structures."]}}